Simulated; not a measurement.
{"formula": "Co3Ir2Pt2", "space_group": "C2/m", "property": "Bader charges", "method": {"name": "r²SCAN, with Bader's analysis of the density", "program": "our DFT code", "known_error": "In our tests on over 100 crystals, our DFT code's and VASP's mean charges of an element differed by 0.01 e in the median, and by about 0.3 e at most, in perchlorates, where our DFT code's match a calculation with all the electrons."}, "notes": ["A Bader charge is not an oxidation state: in a salt it's usually smaller, and in an alloy it also counts how the atoms share the space.", "Our own script averages the atoms' charges, and gives any maximum of the density on a bond between two like atoms of a non-metal or metalloid to those atoms.", "Electrons between the atoms, as in an electride, count as an atom's unless the density has a maximum there.", "The values leave out spin–orbit coupling.", "The remaining notes are on the crystal's structure and ground state.", "r²SCAN puts the magnetic metals Cr, Fe and Co too low in energy beside many of their compounds, so one that has been made can seem unstable, most of all where that element is among its competing phases.", "r²SCAN can give a metal moments that are too large, or that the real one lacks, and can choose the wrong order."], "values": {"mean_charges_e": {"Co": 0.54, "Ir": -0.31, "Pt": -0.5}, "mean_basin_volumes_Å3": {"Co": 9.9, "Ir": 15.6, "Pt": 16.3}}, "structure": {"cell": {"a": 8.374, "b": 3.811, "c": 5.911, "beta": 97.99}, "sites": [["Co", "2a", 0, 0, 0], ["Co", "4i", 0.4295, 0, 0.2945], ["Ir", "4i", 0.1387, 0, 0.4289], ["Pt", "4i", 0.2906, 0, 0.8617]], "relaxed_in": "r²SCAN", "starting_structure": "a calculated one from the Alexandria database"}, "ground_state": {"method": "r²SCAN", "program": "our DFT code", "energy_above_hull_meV_per_atom": 77, "magnetic_order": "ferromagnetic"}, "run_times": {"this_property": ["Our DFT code, r²SCAN single point with Bader charges (7 atoms, 1,120 k-points, spin-polarised): 85 s on 16 vCPUs (Intel Xeon)."]}}